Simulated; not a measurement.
{"formula": "Ba2InGe3", "space_group": "Cm", "property": "plasma frequency and Fermi velocity", "method": {"name": "r²SCAN", "program": "The DFT code and BoltzTraP2 26.3.1", "known_error": "In our tests on 28 metals, its plasma frequencies missed the measured ones by 13% in the median and were mostly too high, most of all in the magnets Fe and FeSn, at 1.7 and 2.6 times the measured."}, "notes": ["BoltzTraP2 interpolated the bands from 328 irreducible k-points. The sums over the Fermi surface are at 300 K, without spin–orbit coupling. The plasma frequency is Drude's, unscreened. All electrons are taken to have one mean free path λ, which isn't calculated. Correlations that make electrons heavier are left out."], "structure": {"cell": {"a": 13.092, "b": 4.418, "c": 7.625, "beta": 125.69}, "sites": [["Ba", "2a", 0, 0, 0], ["Ba", "2a", 0.4973, 0, 0.5056], ["In", "2a", 0.2195, 0, 0.5562], ["Ge", "2a", 0.2935, 0, 0.9754], ["Ge", "2a", 0.7126, 0, 0.0528], ["Ge", "2a", 0.7888, 0, 0.4482]], "relaxed_in": "r²SCAN", "starting_structure": "a calculated one from the Alexandria database"}, "values": {"plasma_frequency_eV": 2.95, "rms_fermi_velocity_1e5_m_per_s": 4.86, "resistivity_times_mean_free_path_1e-16_ohm_m2": 28.8, "lowest_plasma_frequency_eV": 2.7, "highest_plasma_frequency_eV": 3.29, "resistivity_times_mean_free_path_along_best_axis_1e-16_ohm_m2": 24.4, "resistivity_times_mean_free_path_along_worst_axis_1e-16_ohm_m2": 34.1}, "ground_state": {"method": "r²SCAN", "program": "dft", "energy_above_hull_meV_per_atom": 51, "magnetic_order": "none"}, "notes_on_the_results": {"notes": ["The plasma frequency is 3.29 eV along b, 2.84 at 6° from the normal to the bc plane and 2.70 at 6° from c, with a root mean square of 2.95. On their own k-mesh, these sums have 0.42 states per eV and atom at the Fermi level.", "The resistivity times λ is 24.4 × 10⁻¹⁶ Ω m² along b, 29.6 at 14° from the normal to the bc plane and 34.1 at 14° from c, with a harmonic mean of 28.8."]}, "run_times": {"this_property": ["r²SCAN single point with band energies (6 atoms, 270 k-points, bands at 119 k-points): 40 s on 4 vCPUs (AMD EPYC).", "r²SCAN single point with band energies, 2 runs (6 atoms, 270 k-points): 15 s (bands at 328 k-points) and 16 s (bands at 320 k-points) on 16 vCPUs (AMD EPYC).", "BoltzTraP2, band interpolation and Boltzmann transport, 2 runs (6 atoms, 3 bands): 3 s (328 irreducible k-points) and 4 s (119 irreducible k-points) on 4 vCPUs (AMD EPYC).", "Together these used 11 vCPU-minutes."]}}